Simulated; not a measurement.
{"formula": "Pd7SnTe2", "space_group": "I4/mmm", "property": "Mössbauer parameters", "of": {"nucleus": "119Sn"}, "method": {"name": "r²SCAN", "program": "dft", "known_error": "In our tests its isomer shifts missed 27 measured ones by 0.12 mm/s on average, and its splittings were typically a quarter off, and too large for tin(II)."}, "notes": ["The parameters are for atoms at rest. Velocities are for the γ ray of 23.87 keV. The splitting has the sign of eQVzz, for the excited level's tabulated quadrupole moment Q of −132 mb (Stone, IAEA, INDC(NDS)-0833, 2021).", "The isomer shift is against CaSnO₃ or SnO₂, from the density at the nucleus by a straight line that is fitted to the measured shifts of 27 sites. How well it ranks similar crystals hasn't been tested.", "Spin–orbit coupling is left out, which can move the gradients at and beside Sn and Te. In our tests it moved some heavy elements' by next to nothing, and Bi's in Bi₂Se₃ by over half."], "structure": {"cell": {"a": 4.204, "c": 20.814}, "sites": [["Pd", "2a", 0, 0, 0], ["Pd", "4d", 0, 0.5, 0.25], ["Pd", "8g", 0, 0.5, 0.0883], ["Sn", "2b", 0, 0, 0.5], ["Te", "4e", 0, 0, 0.1684]], "relaxed_in": "r²SCAN", "starting_structure": "a calculated one from the Alexandria database"}, "values": {"sites": {"Sn": {"isomer_shift_mm_per_s": 1.53, "quadrupole_splitting_mm_per_s": 0.27, "Vzz_1e21_V_per_m2": -3.2, "asymmetry": 0, "Vzz_axis": "along c"}}}, "ground_state": {"method": "r²SCAN", "program": "dft", "energy_above_hull_meV_per_atom": 57, "magnetic_order": "none"}, "notes_on_the_results": {"notes": ["By Löwdin's projections, Sn's valence shell holds 1.39 s and 2.63 p electrons, of which the p orbital along the axis of Vzz holds 0.91 electrons, and the two across it 0.86 each on average. These counts move charge from anions to cations, so they compare only between sites with like neighbours, and to about 0.03 electron. In our tests an imbalance of under 0.2 electron followed the gradient poorly. In a few test crystals an s electron was worth about +3.6 mm/s of shift, and a p electron −0.4."]}, "run_times": {"this_property": ["r²SCAN single point with electric field gradients, 2 runs (10 atoms): 11 s (1,125 k-points) and 19 s (2,304 k-points) on 16 vCPUs (AMD EPYC).", "r²SCAN single point (10 atoms, 576 k-points): 28 s on 4 vCPUs (AMD EPYC).", "Together these used 9.9 vCPU-minutes."]}}